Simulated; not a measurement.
{"formula": "AgCuAl2Se4", "space_group": "I-42m", "property": "point defect", "of": {"defect": "Se vacancy"}, "method": {"name": "DD-RSH-CAM supercell at one k-point, with the atoms held where r²SCAN left them after a search in PBEsol, and corrected for its size", "program": "VASP 6.6.1, with our DFT code for the band gap and the permittivities, and pydefect 0.10.1 for the correction", "known_error": "Seven anion vacancies' levels were 0.2 eV from measured ones on average."}, "notes": ["Charges from +2 to −2 were calculated, in a supercell of 48 atoms whose images lie 10.6 Å apart. There, at one mean-value k-point, away from Γ, VASP relaxed 13 defect structures with PBEsol, and then, with r²SCAN, the best at each charge that the defect held. A relaxation stops, often at its first step in the second functional, once it is predicted to gain under 4 meV more in the first or 8 meV in the second, and that gain is counted. One that runs out of steps may have up to 50 meV left. The size correction (after Kumagai and Oba) uses a static permittivity of 8.3 to 8.9 by axis.", "Only the nearest neighbours are listed, so longer bonds may be left out.", "The remaining notes are on the crystal's structure and ground state.", "r²SCAN puts Cu's and Ag's filled d levels too high, so such a compound's gap is typically 0.6 to 1.1 eV too narrow, and can close."], "caution": "Some of these results are doubtful; see the notes after them.", "values": {"host_band_gap_eV": 2.35, "stable_charges": [2, 0, -1, -2], "transition_levels": [{"charges": "+2/0", "above_valence_band_eV": 0.7, "below_conduction_band_eV": 1.65}, {"charges": "0/-1", "above_valence_band_eV": 1.64, "below_conduction_band_eV": 0.71}, {"charges": "-1/-2", "above_valence_band_eV": 2.22, "below_conduction_band_eV": 0.13}]}, "structure": {"cell": {"a": 5.595, "c": 11.775}, "sites": [["Ag", "2a", 0, 0, 0], ["Cu", "2b", 0, 0, 0.5], ["Al", "4d", 0, 0.5, 0.25], ["Se", "8i", 0.2346, 0.2346, 0.368]], "relaxed_in": "r²SCAN", "starting_structure": "a calculated one from the Alexandria database"}, "ground_state": {"method": "r²SCAN", "program": "our DFT code", "energy_above_hull_meV_per_atom": 34, "magnetic_order": "none"}, "notes_on_the_results": {"notes": ["VASP then ran DD-RSH-CAM on five of the defect's structures and on the perfect cell, with the atoms held. Those are the states that were stable in r²SCAN or might become so, and the hybrid hasn't tested any other charge. The valence-band top is the perfect cell's highest level, moved by r²SCAN's step from its k-point to the true top, and the gap of 2.4 eV is DD-RSH-CAM's by our DFT code. DD-RSH-CAM's share of exact exchange falls from 100% at short range to 15% at long range, which is the inverse of the crystal's electronic permittivity, and is half way between at 0.4 Å. In our tests DD-RSH-CAM gives Cu₂O its measured gap, but makes those of CuCl, CuBr and CuI 0.5 to 0.8 eV too wide.", "As the Fermi level rises through the gap, the defect's charge goes from +2 to 0, then −1, then −2. (+2/0) lies 0.70 eV above the valence-band top and 1.65 eV below the conduction-band bottom. It takes more than one electron at once (negative U), and there the charge +1 lies 0.91 eV higher. (0/−1) lies 1.64 eV above the valence-band top and 0.71 eV below the conduction-band bottom. (−1/−2) lies 2.22 eV above the valence-band top and 0.13 eV below the conduction-band bottom.", "Counting from the valence-band top, the study from r²SCAN's energies, in HSE06's gap of 1.7 eV, has (+2/0) at 0.24 eV; (0/−1) at 1.06 eV. That puts (+2/0) 1.51 eV and (0/−1) 0.68 eV below HSE06's conduction-band bottom.", "At a charge of +2, one Al atom nearby moves 1.0 Å away from the site, and then has 3 Se at 2.36 Å, while one other Al atom moves 1.0 Å away from the site. At a charge of 0, one Ag atom nearby moves 1.6 Å towards the site, and then has 2 Al at 2.63 Å and 1 Se at 2.92 Å. At a charge of −1, with one unpaired electron and 56% of the atoms' spin on two Al, one Cu and one Ag, one Cu atom nearby moves 1.8 Å towards the site, and then has 1 Se at 2.39 Å, 1 Ag at 2.46 Å and 2 Al at 2.53 Å. At a charge of −2, one Cu atom nearby moves 1.8 Å towards the site, and then has 1 Se at 2.39 Å, 1 Ag at 2.43 Å and 2 Al at 2.47 Å.", "That near the conduction-band bottom, and at so high a charge, (−1/−2) may not lie in the gap at all, given the error of the correction for the cell's size."]}, "run_times": {"this_property": ["Our DFT code, r²SCAN DFPT permittivity and Born charges with their ground state (8 atoms, 147 k-points, 8×8×8 k-mesh for the density and further k-points of its own for the field's response): 34 s on 16 vCPUs (AMD EPYC).", "Our DFT code, RPA@r²SCAN dielectric matrix at one q-point with its ground state (8 atoms, 4 k-points, 769 empty bands, 150 eV screening cutoff): 13 s on 16 vCPUs (Intel Xeon).", "Our DFT code, DD-RSH-CAM single point (8 atoms, 75 k-points): 36 s on 16 vCPUs (Intel Xeon).", "Our DFT code, r²SCAN single point (8 atoms, 75 k-points): 11 s on 4 vCPUs (Intel Xeon Platinum 8488C).", "Our DFT code, HSE06 single point (8 atoms, 75 k-points): 35 s on 16 vCPUs (Intel Xeon).", "Our DFT code, r²SCAN single point with band energies (8 atoms, 147 k-points, bands at 4 k-points): 12 s on 4 vCPUs (Intel Xeon).", "Our DFT code, r²SCAN DFPT Γ-point phonons, permittivity and Born charges with their ground state (8 atoms, 147 k-points, 8×8×8 k-mesh for the density and further k-points of its own for the field's response): 3.2 min on 4 vCPUs (Intel Xeon 6975P-C).", "pydefect, finite-size charge corrections, 18 runs: 2 to 3 s each on 4 vCPUs, summing to 41 s.", "Its runs, timed or not, include those on the perfect crystal, and the semilocal search for the defect's structures."]}}